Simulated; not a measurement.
{"formula": "FeC4PH12Br4", "space_group": "F-43m", "property": "band gap and magnetic moments under pressure", "method": {"name": "r²SCAN+rVV10, from cells of slightly less and more volume with the shape and atoms relaxed, at 0 K", "program": "dft", "known_error": "In our tests of r²SCAN on nine mostly stiff crystals without moments, the gap's dE/d ln V was on average 1.0 eV from the measured one and its dE/dP 7 meV per GPa, though a soft crystal's error per GPa can be many times that, and those tests say nothing of a magnet's slopes."}, "notes": ["Its molecules, chains or layers are only weakly bound to one another, so the modulus, and any slope per GPa, is rough.", "The remaining notes are on the crystal's structure and ground state.", "Without a U, the gap in r²SCAN+rVV10 of a compound with moments on an open d shell can be several times too narrow.", "r²SCAN+rVV10 can choose the wrong magnetic order, or give one to a crystal that really has none."], "caution": "Some of these results are doubtful; see the notes after them.", "values": {"gap_slope_with_pressure_meV_per_GPa": -118, "gap_slope_with_log_volume_eV": 1.01, "least_direct_gap_slope_with_log_volume_eV": 0.92, "log_moment_slope_with_log_volume": 0.05, "hydrostatic_bulk_modulus_GPa": 8.6}, "structure": {"cell": {"a": 10.947}, "sites": [["Fe", "4a", 0, 0, 0], ["C", "16e", 0.4058, 0.4058, 0.4058], ["P", "4b", 0.5, 0.5, 0.5], ["H", "48h", 0.1515, 0.1515, 0.4638], ["Br", "16e", 0.8763, 0.8763, 0.8763]], "relaxed_in": "r²SCAN+rVV10", "starting_structure": "a calculated one from the Materials Project"}, "ground_state": {"method": "r²SCAN+rVV10", "program": "dft", "energy_above_hull_meV_per_atom": 0, "band_gap_eV": 1.95, "magnetic_order": "antiferromagnetic"}, "notes_on_the_results": {"notes": ["With 2% less and more volume (steps of 0.02 in ln V), and the shape and atoms relaxed, in the same magnetic order, the pressure changes by +0.19 and −0.16 GPa, which is a bulk modulus of 8.6 GPa.", "The r²SCAN+rVV10 gap changes by −21 meV when squeezed and by +20 meV when stretched, so dE/d ln V is 1.01 eV and dE/dP is −117.8 meV per GPa.", "The least direct gap changes by −19 meV when squeezed and by +18 meV when stretched, so its dE/d ln V is 0.92 eV and its dE/dP is −107.5 meV per GPa.", "The integral of the spin density's size, which is 0.23 μB per atom, changes by −0.11% when squeezed and by +0.10% when stretched, so d ln m/d ln V is 0.05.", "A slope of under 1 eV in the volume is within the method's error, so even its sign is unsure."]}, "run_times": {"this_property": ["r²SCAN+rVV10 relaxation in a fixed cell, 5 runs (44 atoms, 64 k-points, spin-polarised): from 22 s (1 step) to 51 s (5 steps) on 16 vCPUs (AMD EPYC), summing to 2.9 min.", "r²SCAN+rVV10 single point with band energies, 3 runs (44 atoms, 64 k-points, bands at 21 k-points, spin-polarised): 33 to 37 s each on 16 vCPUs (AMD EPYC), summing to 1.7 min.", "Together these used 73 vCPU-minutes."]}}